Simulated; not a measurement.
{"title": "The residual resistivity of CuAl (space group C2/m) with N on sites of Cu, 6.0 for each 100 of all its sites, which is 12% of its Cu sites", "composition, at.%": {"Al": 50.0, "Cu": 44.0, "N": 6.0}, "the perfect crystal": "CuAl (space group C2/m), C2/m (12)", "series": ["The residual resistivity of CuAl (space group C2/m) with N on sites of Cu", "The residual resistivity of CuAl (space group C2/m) with defects, about 6 for each 100 of all the crystal's sites", "The residual resistivity of aluminides with N on sites of the other element, about 6 for each 100 of all the crystal's sites"], "method": "The Kubo–Greenwood formula, summed by our own script on the levels and velocities of plane-wave PAW DFT in VASP 6.6.1, in r²SCAN, PBEsol and LDA, all on structures that PBEsol relaxed at 520 eV on 2×2×2 k-points. Each method has one self-consistent run on each cell, on 8 other inequivalent k-points, at 400 eV, with a Gaussian smearing of 0.1 eV and the PBE PAW datasets N, Al and Cu. The runs have no spin, and no moments were tried. A periodic cell conducts perfectly by itself, so each one's conductivity, as a mean over directions, was summed with an added scattering rate η of 0.1 to 0.5 eV (a Lorentzian's half width), and fitted to 1/(ρ + aη) + cη. The result is the cells' mean ρ, and the extrapolation is our own. The atoms are at rest, so it leaves out phonons, as well as grain boundaries, surfaces, spin–orbit coupling and localisation beyond the cell.", "structures found by": "Three supercells of different shapes each had 100 Al and 100 Cu sites. In each, 12 random Cu atoms were replaced by N. Each cell was shaken and relaxed on the learned potential PET-MAD, and PBEsol then relaxed its atoms and its cell. The disorder is frozen in, and wasn't annealed. We didn't calculate whether the crystal would hold so much, or would hold it in this form, so a real film may instead have other defects, clusters or a second phase.", "our tests": "We compared about 680 of our results with about 3 defects for each 100 sites, in PBEsol, with the dilute limit by another method and program, which they needn't match exactly. In hosts with ample carriers, about 530 defects with no spin gave a median of 0.99 times that limit, with four fifths between 0.78 and 1.22 times, and all between 0.3 and 2.5. Another 70 weak scatterers, whose limit is under 5 µΩ·cm, gave 0.8 to 2.3 times, and 34 that were run with spin 0.2 to 1.9. In semimetals and other hosts with few carriers, 46 gave 0.1 to 3.3 times. That leaves out the cases that we call unresolved and ten whose guests lay in another place, and no larger amount was compared. The functionals share these errors, so their spread is no bound on them.", "lab check": "This method narrowly passed its lab check on crystals. r²SCAN (or PBEsol, for three with moments) was off by a factor of 1.32 on average, where our limit for passing is 1.35, against the measured residual resistivities of 21 crystals with 2 to 26% of vacancies or solutes. It gave 0.6 to 1.3 times the measured value, but 3.5 times for one nitride whose perfect crystal is unstable. It put in the right order all ten pairs that differ only in amount, and whose measured values differ by over 20%. None had interstitials or exchanged atoms, and none was of NiAl, TiN, Ru, Mo, Rh or Ir.", "doubts": ["Some of these results are doubtful; see the notes after them."], "results": {"r²SCAN": {"the residual resistivity, in µΩ·cm": 103, "the same from each cell alone, µΩ·cm": [101, 99.7, 107], "the same from η of 0.2 to 0.6 eV, µΩ·cm": 105, "the same for the perfect crystal, which should give zero, µΩ·cm": 1.1, "states at the Fermi level, per eV and atom": 0.23, "the perfect crystal's states there": 0.17}, "PBEsol": {"the residual resistivity, in µΩ·cm": 96.5, "the same from each cell alone, µΩ·cm": [97.1, 92.8, 99.6], "the same from η of 0.2 to 0.6 eV, µΩ·cm": 98.7, "the same for the perfect crystal, which should give zero, µΩ·cm": 1.1, "states at the Fermi level, per eV and atom": 0.25, "the perfect crystal's states there": 0.19}, "LDA": {"the residual resistivity, in µΩ·cm": 95.6, "the same from each cell alone, µΩ·cm": [96.7, 91.8, 98.4], "the same from η of 0.2 to 0.6 eV, µΩ·cm": 97.9, "the same for the perfect crystal, which should give zero, µΩ·cm": 1.1, "states at the Fermi level, per eV and atom": 0.25, "the perfect crystal's states there": 0.19}}, "the methods' range, as % of their mean": 8, "the resistivity over the number of defects for each 100 of all the sites, µΩ·cm": {"r²SCAN": 17, "PBEsol": 16, "LDA": 16}, "each element's rough share of the states at the Fermi level within the atoms' spheres, in r²SCAN, %": {"Al": 26, "Cu": 68, "N": 7}, "the relaxed cells, in PBEsol": {"density, g/cm³": 5.16, "the perfect crystal's density, g/cm³": 5.49, "swelling over the perfect crystal with as many sites, % by volume (unsure by 0.5 points or more)": -0.6, "the largest principal strain of any cell against the perfect crystal, at equal volumes, % (unsure by up to 2 points)": 1.5, "rms move of the atoms from their sites, Å": 0.45, "shortest and typical distance from an atom of the first element to the nearest of the second, Å": {"N–N": [2.63, 3.54], "N–Cu": [1.98, 2.7], "N–Al": [1.84, 1.88], "Cu–Cu": [2.38, 2.5], "Cu–Al": [2.32, 2.45], "Al–Al": [2.51, 2.79]}}, "the first cell": {"vectors, Å": [[-1.72, 6.024, 11.108], [4.003, 12.172, -5.562], [-14.185, 1.919, -5.695]], "atoms, Å": [["N", -5.81, 16.08, 3.02], ["N", -0.37, 10.95, 1.0], ["N", -11.62, 9.28, -1.28], ["N", -3.85, 14.91, 5.11], ["N", -5.63, 4.22, 2.29], ["N", -4.91, 6.16, 0.4], ["N", 0.18, 6.93, 3.4], ["N", 0.54, 17.27, 3.49], ["N", -6.87, 11.35, -7.14], ["N", -2.52, 7.81, 4.29], ["N", -4.99, 7.71, 5.61], ["N", -7.82, 6.89, -2.13], ["Al", -7.72, 16.12, 2.79], ["Al", -10.18, 9.88, -8.77], ["Al", -4.04, 16.21, 3.67], ["Al", -9.56, 10.04, -5.65], ["Al", -4.3, 16.16, -0.03], ["Al", -3.77, 12.04, -2.9], ["Al", -7.95, 12.09, -3.07], ["Al", -0.12, 12.05, -2.68], ["Al", -7.33, 12.03, -0.12], ["Al", -0.65, 12.11, -5.63], ["Al", -7.85, 11.93, 2.67], ["Al", -11.93, 11.99, 2.45], ["Al", -3.84, 12.02, 2.83], ["Al", -9.56, 6.04, -5.55], ["Al", -4.5, 12.02, -0.11], ["Al", -1.84, 13.92, 2.64], ["Al", -5.77, 14.23, 2.4], ["Al", -11.95, 16.03, -2.66], ["Al", -5.4, 13.92, 5.35], ["Al", 1.56, 14.38, 0.13], ["Al", -4.05, 8.07, -2.92], ["Al", -8.05, 8.42, -3.25], ["Al", -0.17, 8.27, -2.79], ["Al", -7.75, 7.78, -0.42], ["Al", -2.31, 13.89, 5.48], ["Al", -7.97, 8.02, 2.7], ["Al", -11.9, 8.02, 2.62], ["Al", -3.74, 8.15, 2.9], ["Al", -11.34, 7.99, 5.66], ["Al", -4.51, 7.95, -0.04], ["Al", 2.02, 10.15, -2.72], ["Al", -2.05, 10.0, -4.39], ["Al", -8.38, 11.76, -8.27], ["Al", -1.41, 10.24, -0.45], ["Al", -10.48, 18.12, -0.02], ["Al", -1.63, 10.29, 2.32], ["Al", -5.87, 9.96, 2.46], ["Al", -11.99, 12.22, -2.67], ["Al", -5.24, 9.63, 5.59], ["Al", 1.34, 10.31, 0.19], ["Al", -4.27, 4.02, -2.59], ["Al", -8.06, 3.59, -3.06], ["Al", -1.7, 10.14, 8.66], ["Al", -7.62, 4.1, -0.22], ["Al", -2.17, 9.5, 5.22], ["Al", -9.88, 14.13, -2.91], ["Al", 0.27, 12.16, 2.4], ["Al", -5.97, 14.14, -2.57], ["Al", 0.78, 12.11, 5.57], ["Al", -6.59, 14.2, -5.35], ["Al", 1.91, 6.04, -2.75], ["Al", -2.01, 5.99, -3.08], ["Al", -9.93, 14.0, 2.89], ["Al", -1.28, 6.1, -0.02], ["Al", -10.53, 14.08, -0.1], ["Al", -7.59, 4.09, 2.75], ["Al", -7.9, 16.17, -3.07], ["Al", -3.98, 4.34, 3.24], ["Al", -7.29, 16.1, -0.14], ["Al", -4.78, 4.22, 0.43], ["Al", -1.59, 6.43, 3.34], ["Al", -5.93, 6.14, 2.01], ["Al", -12.35, 7.89, -2.42], ["Al", -5.71, 5.89, 5.48], ["Al", -12.65, 8.04, -5.56], ["Al", -5.12, 5.93, 8.58], ["Al", -5.77, 17.92, 2.4], ["Al", -1.91, 6.16, 8.81], ["Al", -3.5, 12.1, -5.63], ["Al", -3.25, 6.89, 5.77], ["Al", -10.35, 9.9, -2.64], ["Al", 0.19, 8.38, 2.23], ["Al", -6.02, 10.2, -2.52], ["Al", -13.44, 9.79, -0.71], ["Al", -6.63, 10.15, -5.63], ["Al", -13.86, 10.03, 2.79], ["Al", -3.74, 8.41, 8.23], ["Al", -9.91, 10.02, 2.96], ["Al", -1.42, 1.97, -0.02], ["Al", -10.4, 9.94, 0.0], ["Al", 1.89, 14.19, -2.66], ["Al", -1.8, 14.36, -3.1], ["Al", -12.09, 3.87, -2.5], ["Al", -1.41, 14.59, -0.13], ["Al", -12.55, 3.99, -5.35], ["Al", -9.56, 6.11, -2.58], ["Al", -14.05, 5.69, -3.13], ["Al", -6.24, 6.03, -2.71], ["Al", -13.55, 6.11, -0.26], ["Al", -8.4, 12.02, 5.5], ["Al", -14.01, 6.05, 2.68], ["Al", 0.26, 15.8, 2.35], ["Al", -10.0, 5.97, 2.99], ["Al", 0.79, 16.46, 5.24], ["Al", -10.53, 5.98, -0.09], ["Al", -6.24, 13.12, -7.77], ["Al", -10.05, 14.1, -8.52], ["Al", -6.21, 1.67, -2.43], ["Al", -9.45, 14.13, -5.7], ["Al", -8.39, 7.95, 5.67], ["Cu", -12.0, 16.15, -0.18], ["Cu", -9.7, 16.01, 1.16], ["Cu", -11.92, 10.04, -7.06], ["Cu", -2.24, 16.16, 1.71], ["Cu", -8.05, 12.15, -5.58], ["Cu", -5.82, 12.16, -4.21], ["Cu", -2.11, 12.44, -1.28], ["Cu", -9.77, 12.08, -1.4], ["Cu", 1.93, 12.18, -4.14], ["Cu", -11.95, 12.05, -0.1], ["Cu", -9.79, 12.02, 1.23], ["Cu", -5.95, 11.91, 4.14], ["Cu", -11.89, 5.99, -6.76], ["Cu", -5.88, 14.08, -0.08], ["Cu", -3.65, 14.01, 1.12], ["Cu", 0.03, 14.07, 4.21], ["Cu", -7.69, 13.95, 4.08], ["Cu", -10.17, 16.21, -4.36], ["Cu", -8.11, 8.07, -5.7], ["Cu", -5.88, 8.09, -4.5], ["Cu", -2.17, 8.01, -1.44], ["Cu", 0.04, 14.14, 6.81], ["Cu", -12.0, 7.88, 0.18], ["Cu", -9.83, 7.95, 1.29], ["Cu", -5.96, 7.85, 3.85], ["Cu", -13.69, 8.0, 4.35], ["Cu", -2.06, 8.23, 1.05], ["Cu", 0.35, 10.21, -4.42], ["Cu", -10.35, 12.05, -6.87], ["Cu", -3.72, 10.05, -1.38], ["Cu", -8.11, 18.04, 1.11], ["Cu", -6.02, 9.85, -0.07], ["Cu", -3.78, 10.04, 1.2], ["Cu", 0.09, 10.16, 4.16], ["Cu", -7.59, 9.94, 4.31], ["Cu", -10.2, 12.09, -4.32], ["Cu", -9.84, 9.99, 5.54], ["Cu", -7.68, 10.02, 6.85], ["Cu", -2.23, 4.11, -1.11], ["Cu", -9.88, 3.9, -1.39], ["Cu", 0.01, 9.85, 6.66], ["Cu", 0.05, 12.56, -0.16], ["Cu", -11.73, 14.22, -4.43], ["Cu", -8.1, 14.1, -1.34], ["Cu", -1.62, 11.93, 4.17], ["Cu", -4.15, 14.17, -4.23], ["Cu", -3.76, 11.55, 5.47], ["Cu", -1.6, 11.93, 6.78], ["Cu", -10.33, 8.0, -6.98], ["Cu", -3.87, 6.05, -1.44], ["Cu", -8.06, 14.05, 1.27], ["Cu", -12.04, 4.02, -0.01], ["Cu", -9.75, 4.02, 1.33], ["Cu", -9.73, 16.15, -1.39], ["Cu", -2.11, 4.03, 1.47], ["Cu", -3.24, 6.16, 1.53], ["Cu", -7.79, 6.06, 4.18], ["Cu", -10.38, 8.05, -4.27], ["Cu", -5.89, 18.14, -0.06], ["Cu", -7.66, 5.95, 6.94], ["Cu", -14.21, 8.11, 1.27], ["Cu", 0.09, 8.12, -0.29], ["Cu", -11.83, 10.21, -4.57], ["Cu", -8.2, 10.11, -1.44], ["Cu", -4.44, 10.12, -4.34], ["Cu", -1.65, 8.05, 7.23], ["Cu", -12.0, 10.01, 4.28], ["Cu", -3.85, 2.0, -1.26], ["Cu", -8.18, 9.95, 1.12], ["Cu", -6.04, 2.08, -0.02], ["Cu", -3.75, 1.92, 1.18], ["Cu", -10.28, 16.11, -6.9], ["Cu", -3.73, 14.19, -1.45], ["Cu", -10.25, 4.07, -4.13], ["Cu", 0.08, 4.05, 0.1], ["Cu", -11.85, 6.07, -4.08], ["Cu", -1.67, 4.09, 4.21], ["Cu", -4.27, 5.92, -4.36], ["Cu", -3.84, 4.39, 5.61], ["Cu", -1.6, 4.3, 6.71], ["Cu", -8.1, 18.17, -1.39], ["Cu", -1.61, 15.99, 4.21], ["Cu", -8.29, 6.0, 1.25], ["Cu", -14.04, 2.03, -5.42], ["Cu", -7.83, 14.0, -9.59], ["Cu", -4.31, 14.05, -6.81], ["Cu", 2.25, 12.17, -1.25], ["Cu", -6.05, 7.89, 7.29]]}, "notes_on_the_results": {"doubts": ["In the relaxation up to 12% of a cell's atoms on sites moved by over 0.6 Å, so the lattice has partly rebuilt itself, and the name says only how it began."]}, "run_times": ["relaxations with the learned potential PET-MAD, and not DFT, 4 runs (200 atoms): 27 to 1,265 s each on 4 vCPUs (AMD EPYC, Intel Xeon).", "PBEsol relaxation, in VASP, 7 runs (200 atoms): 1,734 to 7,445 s each on 32 vCPUs (AMD EPYC, Intel Xeon).", "r²SCAN single point with optical matrix elements, in VASP, 6 runs (200 atoms): 2,024 to 5,569 s each on 32 vCPUs (AMD EPYC, Intel Xeon).", "PBEsol single point with optical matrix elements, in VASP, 6 runs (200 atoms): 1,021 to 1,922 s each on 32 vCPUs (AMD EPYC).", "LDA single point with optical matrix elements, in VASP, 6 runs (200 atoms): 1,493 to 3,813 s each on 32 vCPUs (AMD EPYC, Intel Xeon)."]}